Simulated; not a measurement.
{"formula": "Sr2AgF8", "space_group": "Immm", "property": "relaxed structure and formation energy", "method": {"name": "r²SCAN", "program": "dft", "known_error": "On oxides and halides in our tests, it missed measured formation enthalpies by 0.07 eV per atom and volumes by 1% on average. Its competing phases and elements may have used any of our builds. Put on one zero, their energies agreed within 0.13 meV per atom in nine of ten, but about one magnetic run in fifty ended in another state."}, "notes": ["A learned potential took the relaxation's first steps, and DFT finished it. No distortion of lower symmetry was looked for, except any that an order of spins or orbitals brings, so the crystal may be unstable against one.", "In our tests the cohesive energies of 22 transition metals missed by 0.4 eV per atom on average, and a compound carries its elements' errors in proportion.", "A label such as F1 counts that element's sites, in the structure's order.", "The formation energy is relative to fcc Ag, fcc Sr (ferromagnetic in r²SCAN, unlike the real metal; the moments lower that metal by about 8 meV per Sr atom) and F₂ molecules.", "Our list of phases has no other structure of this formula, so none was compared.", "Its gap is called direct or indirect in the zone of the magnetic cell, which is twice as large as the crystal's primitive cell and folds its bands.", "Where the moments lie on non-metals, the gap in r²SCAN can be far narrower than a hybrid functional's.", "r²SCAN can choose the wrong magnetic order, or give one to a crystal that really has none."], "structure": {"cell": {"a": 4.442, "b": 5.129, "c": 12.724}, "sites": [["Ag", "2a", 0, 0, 0], ["Sr", "4i", 0, 0, 0.3171], ["F", "4h", 0, 0.1942, 0.5], ["F", "4j", 0.5, 0, 0.2148], ["F", "8l", 0, 0.2471, 0.1154]], "relaxed_in": "r²SCAN", "before_relaxation": {"source": "a calculated one from the Alexandria database", "space_group": "Immm", "cell": {"a": 4.433, "b": 5.131, "c": 13.36}, "sites": [["Ag", "2a", 0, 0, 0], ["Sr", "4i", 0, 0, 0.3291], ["F", "4h", 0, 0.2354, 0.5], ["F", "4j", 0.5, 0, 0.2245], ["F", "8l", 0, 0.2492, 0.114]]}}, "values": {"formation_energy_eV_per_atom": -2.731, "energy_above_hull_meV_per_atom": 40, "cohesive_energy_eV_per_atom": 3.96, "band_gap_eV": 1.27, "gap_is_direct": true, "least_direct_gap_eV": 1.27, "density_g_per_cm3": 4.98, "volume_Å3_per_atom": 13.18, "magnetic_order": "antiferromagnetic", "kind_of_order_is_decided_in_this_method": true, "net_moment_μB_per_formula_unit": 0.0, "dimensions_of_bonding": 3, "is_polar": false, "nearest_neighbours_Å": {"Ag–F": 1.94, "F–F": 1.99, "Sr–F": 2.53}, "neighbours": {"Ag": "8 F (4 at 1.94 and 4 at 2.72 Å) [AgF₄ square, angles 82 to 98°]", "Sr": "12 F at 2.53 to 2.86 Å [distorted SrF₁₂ anticuboctahedron]", "F1": "1 F at 1.99 Å, 2 Sr at 2.53 Å and 2 Ag at 2.72 Å", "F2": "2 F at 2.52 Å and 4 Sr (2 at 2.57 and 2 at 2.60 Å)", "F3": "1 Ag at 1.94 Å and 3 Sr (2 at 2.71 and 1 at 2.86 Å)"}, "shortest_distances_of_other_pairs_Å": {"Sr–Sr": 3.8}, "lowest_mixture_of_other_formulas": [{"formula": "SrAgF6", "space_group": "P-1", "share_of_atoms": 0.727, "formation_energy_eV_per_atom": -2.22, "structure_is_from": "Alexandria"}, {"formula": "SrF2", "space_group": "Fm-3m", "share_of_atoms": 0.273, "formation_energy_eV_per_atom": -4.24, "structure_is_from": "the Materials Project"}], "energy_above_that_mixture_meV_per_atom": 40}, "notes_on_the_results": {"notes": ["The hull is built from a list of measured and predicted phases of these elements, in the same method. Most of those were relaxed by a learned potential and then loosely by DFT, which in a few left the potential's cell as it was. Where a further search of such a phase's structure and magnetic order ended lower and lowers the hull, that result counts.", "Through its 8 F, Ag shares edges with 2 Ag and 10 Sr. Through its 12 F, Sr shares faces with 6 Sr, edges with 5 Ag and 1 Sr, and corners with 2 Sr."]}, "run_times": {"relaxation_and_ground_state": ["The learned potential PET-MAD, first guess at the structure, which DFT may not use (11 atoms): 18 s on 4 vCPUs (AMD EPYC).", "r²SCAN single point, 7 runs (11 atoms): from 8 s (144 k-points, light settings) to 24 s (288 k-points, spin-polarised) on 4 vCPUs (AMD EPYC), summing to 1.7 min.", "r²SCAN single point, 5 runs (22 atoms, spin-polarised): from 8 s (72 k-points, light settings) to 17 s (120 k-points) on 16 vCPUs (AMD EPYC), summing to 59 s.", "r²SCAN relaxation (11 atoms, 240 k-points, spin-polarised, 10 steps): 19 s on 16 vCPUs (AMD EPYC).", "r²SCAN single point (11 atoms, 144 k-points, spin-polarised, light settings): 65 s on 4 vCPUs (AMD EPYC).", "r²SCAN single point, 4 runs (22 atoms, spin-polarised, light settings): from 16 s (72 k-points) to 27 s (120 k-points) on 16 vCPUs (AMD EPYC), summing to 80 s.", "r²SCAN single point with band energies, 2 runs (22 atoms, 120 k-points, spin-polarised): 19 s (bands at 24 k-points) and 35 s (bands at 87 k-points) on 16 vCPUs (AMD EPYC).", "Together these used 69 vCPU-minutes."]}}